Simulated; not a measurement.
{"defect": "La in place of Zr", "place": "2.7 Å from the electrode's outer plane at interface 1", "stack": "orthorhombic Hf₀.₅Zr₀.₅O₂ between W(001) electrodes with 6.0 more O per nm²", "series": ["La in place of the oxide's cation, in a stack of orthorhombic Hf₀.₅Zr₀.₅O₂ between W(001) electrodes with 6.0 more O per nm², by its depth", "Impurities in place of the oxide's cation at interface 1, in a stack of orthorhombic Hf₀.₅Zr₀.₅O₂ between W(001) electrodes with 6.0 more O per nm², by the element", "La in place of the oxide's cation at the interface, for orthorhombic Hf₀.₅Zr₀.₅O₂ between electrodes, by the electrode"], "model": "The clean cell has 274 atoms and an area of 133 Å², with sides of 11.4 and 11.7 Å. It repeats the electrode and the oxide with no vacuum, so it's a shorted capacitor with two interfaces, whose outer planes of metal are 18.6 Å apart. The electrode is 6 atomic planes of bcc W(001). It's strained by +3.0% and −1.2% in the plane, to fit the oxide, which has r²SCAN's lattice. The oxide has 8 O atoms beyond its formula for each interface. Its interior is polarised across the layers, from interface 2 towards interface 1, and its planes of Hf and Zr alternate. From interface 1 to 2, its planes of 10 cations have 18, 20, 20, 20, 20, 20 and 18 O atoms before, between and after them. The learned potential PET-MAD annealed its faces from 2200 K, with springs that kept the electrode whole and the layers from mixing. r²SCAN took the lowest of 3 such stacks, tried 14 local disturbances on it (none of the last round lowered it by over 0.06 eV), and relaxed its atoms and period. It is one model, and a real interface has many structures. ", "method": "Plane-wave PAW DFT, with waves that fade out about a cutoff of 510 eV and end at 561, a shifted 2×2×1 k-mesh and 0.2 eV of Gaussian smearing, extrapolated to none. The meta-GGA r²SCAN relaxed all the atoms. The screened hybrid HSE06, the meta-GGA LAK and the GGA PBEsol are single points on its structures. Each functional's last run had a search for lower electronic states, and a free spin unless a note says otherwise. A hybrid gives the oxide the widest gap of these, and is the least suited to the metal. The learned potential PET-MAD relaxed 14 starts at this site. r²SCAN relaxed 2 of the resulting forms. Before r²SCAN's lowest form was chosen, another learned potential relaxed 64 distortions of the best so far, which gave no new form to try. The lattice is the clean stack's. Every formation energy includes r²SCAN's step to a 4×4×1 mesh, which is −0.03 eV. The oxide's band edges are its bulk's in the same functional, lined up by the potential at its inner atoms. The cell is neutral, so any charge on the defect comes from the electrodes, whose Fermi level sets it. Every value is for this cell's 7.5 × 10¹³ defects per cm², with no correction to a lone defect. Inside the oxide that density favours smaller charges, lowers a positive defect's levels and raises a negative one's. No value has vibrations or temperature.", "known_errors": "Against 10 measured barriers for electrons, in stacks with stoichiometric interfaces, HSE06 was 1.34 eV off on average (42% of their size), mostly too low. That failed our check, as it did no better between like cases than predicting no change. Against 8 measured barriers for electrons, in stacks with oxidised interfaces, HSE06 was 0.80 eV off on average (25% of their size), mostly too low. That failed our check, as it did no better between like cases than predicting no change. A defect's shift of the barrier had the measured sign in 9 of 9 cases in HSE06, as a median over sites, though 7 of those medians were under 0.1 eV. No formation energy or size of a shift was checked. Where this model's barriers differ from a real gate's, a defect inside the oxide can take another charge there, and its energy differs by about its charge times that. In r²SCAN, doubling the cell's area (at one k-point) lowered the formation energies of charged defects inside the oxide by 0.07 to 0.21 eV in HfO₂ (four cases, averaging 3.5% of their mean size) and by 0.4 to 0.5 eV in SiO₂ (three, 23%). It moved two in amorphous Al₂O₃ by −0.1 and +0.7 eV, the second of which had rebuilt the small cell's glass, and two at an interface by up to 0.06 eV. A harder search, from other random starts, agreed within 0.02 eV in 22 of 23 sampled cases, and lowered one O vacancy in a glass by 1.4 eV (23%). Both used only PET-MAD. Further starts from another learned potential lowered 5 of 50 cases by over 0.1 eV, by a median of 0.4 eV (19%) and up to 4.8, and the method says whether this case had those. No search annealed, so a lower form can still be missed, above all in a glass.", "notes": ["In r²SCAN the bonding also changed over 5 Å from the defect (W69–O79 and W69–O264), which is particular to this model, and the bands' shifts include that dipole. Atoms there moved by up to 1.2 Å, so in another cell the energy could differ by half an eV or more.", "The barrier's shift is this form's, and not the defect's in general. In r²SCAN another form, in which no atom has left its site, is 0.15 eV higher, and at this cell's density shifts it by −0.08 eV instead of −0.18.", "In LAK the spins of far atoms differ from the clean stack's, which adds noise to that energy."], "conventions": "A formation energy exchanges atoms with double hcp La and hcp Zr. A solid element has its r²SCAN structure and no spin, and a hybrid's energy for a metal is a doubtful zero. Edges and peaks count from the Fermi level, and the near atoms' places from the defect, with z rising through the oxide from interface 1 to 2. The barrier runs from the Fermi level to the oxide's conduction edge. The bands' shift fades towards a far electrode because the two are shorted. The barrier's shift follows that of the bands back to the nearer interface, and a positive one raises the electrode's effective work function. A peak is one in the density of Kohn–Sham states on the oxide's atoms near the defect, between −5 and +2.8 eV, and isn't a charge transition level. An orbital of both spins that lay wholly on those atoms would count as two states.", "the_site_in_the_clean_stack_in_r²SCAN": [{"atom": "Zr93", "bonds_angstrom": ["O 2.05", "O 2.15", "O 2.16", "O 2.18", "O 2.27", "O 2.30", "O 2.33"], "bader_charge": 2.53}], "electron_barrier_of_the_clean_interface_eV": {"HSE06": 1.6, "LAK": 1.27, "r²SCAN": 1.24, "PBEsol": 1.06}, "shift_of_that_barrier_eV": {"HSE06": -0.19, "LAK": -0.19, "r²SCAN": -0.18, "PBEsol": -0.18}, "agreement_of_the_functionals": {"formation_energy": "the same sign in all, with a spread of 0.29 eV, or 34% of its mean size", "shift_of_the_barrier": "the same sign in all, with a spread of 0.01 eV, or 5% of its mean size"}, "relaxed_structure": {"r²SCAN": {"bonds_angstrom": {"La275": {"O101": 2.3, "O84": 2.45, "O113": 2.45, "O88": 2.49, "O81": 2.53, "O107": 2.54, "O266": 2.61, "O112": 2.72}}, "new_bonds_between_host_atoms_angstrom": {"W69–O79": 2.35, "W69–O264": 2.48, "W72–O262": 2.31, "W75–O81": 2.17, "W76–O260": 2.67}, "broken_bonds_angstrom": {"Zr92–O264": 3.44}, "largest_move_of_a_host_atom_angstrom": {"within 5 Å": 0.79, "beyond": 1.21}, "near_atoms_angstrom": {"La275": [0.0, 0.0, 0.0], "O101": [0.48, -1.62, 1.56], "O84": [-0.23, 2.13, -1.18], "O113": [-0.56, 1.7, 1.68], "O88": [2.1, 0.52, -1.23], "O81": [-2.08, -0.82, -1.2], "O107": [1.94, 0.74, 1.47], "O266": [0.2, -2.35, -1.12], "O112": [-2.04, -0.59, 1.71], "W66": [-0.75, -1.57, -2.71], "W70": [1.04, 1.3, -2.76], "Zr94": [-0.84, 3.48, 0.38], "Zr96": [1.13, -3.4, 0.51], "Hf127": [2.13, -1.05, 2.76], "Zr92": [-3.63, -0.67, 0.25], "Hf123": [-1.21, -2.28, 2.72], "O86": [2.71, -2.55, -0.54]}}}, "other_minima_without_the_electronic_search": {"r²SCAN": [{"eV_higher": 0.15, "bonded_to": "eight O"}]}, "electrons": {"HSE06": {"oxide_edges_nearest_the_defect_in_the_clean_stack_eV": {"valence": -3.95, "conduction": 1.62}, "those_edges_as_the_layer_of_defects_shifts_them_eV": {"valence": -4.06, "conduction": 1.51}, "peaks_that_it_adds_in_that_gap": "none found", "bader_electrons_gained_by_the_electrode": -0.62, "bader_charges": {"La275": 2.13, "O101": -1.39, "O84": -1.33, "O113": -1.41, "O88": -1.29, "O81": -1.34, "O107": -1.39}, "their_changes_from_the_clean_stack": {"O101": 0.01, "O84": 0.0, "O113": 0.01, "O88": 0.0, "O81": -0.02, "O107": 0.01}, "spin_on_the_near_atoms_muB": 0.0, "shift_of_the_oxide's_bands_eV_by_distance_from_that_interface": {"4 Å": -0.12, "7 Å": -0.14, "10 Å": -0.12, "12 Å": -0.08, "15 Å": -0.07}}, "LAK": {"oxide_edges_nearest_the_defect_in_the_clean_stack_eV": {"valence": -3.28, "conduction": 1.29}, "those_edges_as_the_layer_of_defects_shifts_them_eV": {"valence": -3.39, "conduction": 1.18}, "peaks_that_it_adds_in_that_gap": "none found", "bader_electrons_gained_by_the_electrode": -0.64, "bader_charges": {"La275": 2.11, "O101": -1.38, "O84": -1.33, "O113": -1.41, "O88": -1.3, "O81": -1.34, "O107": -1.39}, "their_changes_from_the_clean_stack": {"O101": 0.02, "O84": -0.01, "O113": 0.01, "O88": 0.0, "O81": -0.03, "O107": 0.01}, "spin_on_the_near_atoms_muB": 0.0, "shift_of_the_oxide's_bands_eV_by_distance_from_that_interface": {"4 Å": -0.12, "7 Å": -0.13, "10 Å": -0.12, "12 Å": -0.08, "15 Å": -0.07}}, "r²SCAN": {"oxide_edges_nearest_the_defect_in_the_clean_stack_eV": {"valence": -3.19, "conduction": 1.26}, "those_edges_as_the_layer_of_defects_shifts_them_eV": {"valence": -3.3, "conduction": 1.16}, "peaks_that_it_adds_in_that_gap": "none found", "bader_electrons_gained_by_the_electrode": -0.62, "bader_charges": {"La275": 2.09, "O101": -1.36, "O84": -1.3, "O113": -1.38, "O88": -1.27, "O81": -1.31, "O107": -1.37}, "their_changes_from_the_clean_stack": {"O101": 0.02, "O84": -0.01, "O113": 0.02, "O88": 0.0, "O81": -0.03, "O107": 0.01}, "spin_on_the_near_atoms_muB": 0.0, "shift_of_the_oxide's_bands_eV_by_distance_from_that_interface": {"4 Å": -0.12, "7 Å": -0.13, "10 Å": -0.12, "12 Å": -0.08, "15 Å": -0.07}}, "PBEsol": {"oxide_edges_nearest_the_defect_in_the_clean_stack_eV": {"valence": -2.8, "conduction": 1.08}, "those_edges_as_the_layer_of_defects_shifts_them_eV": {"valence": -2.91, "conduction": 0.97}, "peaks_that_it_adds_in_that_gap": "none found", "bader_electrons_gained_by_the_electrode": -0.59, "bader_charges": {"La275": 2.0, "O101": -1.31, "O84": -1.24, "O113": -1.33, "O88": -1.21, "O81": -1.25, "O107": -1.31}, "their_changes_from_the_clean_stack": {"O101": 0.01, "O84": -0.01, "O113": 0.01, "O88": 0.01, "O81": -0.02, "O107": 0.01}, "spin_on_the_near_atoms_muB": 0.0, "shift_of_the_oxide's_bands_eV_by_distance_from_that_interface": {"4 Å": -0.12, "7 Å": -0.13, "10 Å": -0.12, "12 Å": -0.07, "15 Å": -0.06}}}, "run_times": ["search of the defect's forms with the learned potential PET-MAD (274 atoms): 144 s on 16 vCPUs (Intel Xeon).", "relaxation with r²SCAN, 4 runs (274 atoms): 97 to 474 s each on 32 vCPUs (AMD EPYC, Intel Xeon).", "single point with r²SCAN, 4 runs (274 atoms): 347 to 1,183 s each on 32 vCPUs (AMD EPYC).", "relaxations with a learned potential, and not DFT (274 atoms): 13 s on one shared H100.", "single point with HSE06 (274 atoms): 322 s on one H200.", "single point with HSE06 (274 atoms): 306 s on one H100.", "single point with LAK, 2 runs (274 atoms): 1,843 to 4,591 s each on 32 vCPUs (AMD EPYC).", "single point with PBEsol, 2 runs (274 atoms): 509 to 604 s each on 32 vCPUs (AMD EPYC)."]}